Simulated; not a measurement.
{"formula": "KNi2Te3", "space_group": "P-3m1", "property": "Bader charges", "method": {"name": "r²SCAN+rVV10, with Bader's analysis of the density", "program": "our DFT code", "known_error": "In our tests on over 100 crystals, our DFT code's and VASP's mean charges of an element differed by 0.01 e in the median, and by about 0.3 e at most, in perchlorates, where our DFT code's match a calculation with all the electrons."}, "notes": ["Sites are numbered by element in the order of the structure's list, and are given only where an element's atoms differ by 0.05 e or more.", "A Bader charge is not an oxidation state: in a salt it's usually smaller, and in an alloy it also counts how the atoms share the space.", "Our own script averages the atoms' charges, and gives any maximum of the density on a bond between two like atoms of a non-metal or metalloid to those atoms.", "The values leave out spin–orbit coupling.", "The remaining notes are on the crystal's structure and ground state.", "Without spin–orbit coupling, a narrow gap in r²SCAN+rVV10 of a compound of Sb, Te, Hg or Tl can be too wide as well as too narrow."], "caution": "The crystal's structure or ground state is in some doubt; see the notes after the results.", "values": {"mean_charges_e": {"K": 0.79, "Ni": 0.04, "Te": -0.29}, "charges_of_unlike_sites_e": {"Ni1": 0.13, "Ni2": 0.02}, "mean_basin_volumes_Å3": {"K": 22.2, "Ni": 15.1, "Te": 36.8}}, "structure": {"cell": {"a": 7.554, "c": 6.596}, "sites": [["K", "2d", "1/3", "2/3", 0.3622], ["Ni", "1a", 0, 0, 0], ["Ni", "3e", 0.5, 0, 0], ["Te", "6i", 0.1709, 0.8291, 0.8093]], "relaxed_in": "r²SCAN+rVV10", "starting_structure": "a calculated one from the Alexandria database"}, "ground_state": {"method": "r²SCAN+rVV10", "program": "our DFT code", "energy_above_hull_meV_per_atom": 56, "magnetic_order": "none"}, "notes_on_the_results": {"notes": ["The remaining notes are on the crystal's structure and ground state.", "Another structure of this formula, one from Alexandria in space group R-3m, lies 8 meV per atom below the crystal."]}, "run_times": {"this_property": ["Our DFT code, r²SCAN+rVV10 single point with Bader charges (12 atoms, 150 k-points): 51 s on 4 vCPUs (Intel Xeon)."]}}